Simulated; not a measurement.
{"formula": "Ca3Pd6Sn5", "space_group": "Pmmn", "property": "relaxed structure and formation energy", "method": {"name": "r²SCAN", "program": "dft", "known_error": "On alloys and other crystals with few anions or none in our tests, it missed measured formation enthalpies by 0.05 eV per atom and volumes by 1.5% on average. Its competing phases and elements may have used any of our builds. Put on one zero, their energies agreed within 0.13 meV per atom in nine of ten, but about one magnetic run in fifty ended in another state."}, "notes": ["A learned potential took the relaxation's first steps, and DFT finished it. No distortion of lower symmetry was looked for, except any that an order of spins or orbitals brings, so the crystal may be unstable against one.", "The values with spin–orbit coupling rest on a further run, with no atom moved. All the others leave it out.", "The hull is built from a list of measured and predicted phases of these elements, in the same method. Most of those were relaxed by a learned potential and then loosely by DFT, which in a few left the potential's cell as it was.", "In our tests the cohesive energies of 22 transition metals missed by 0.4 eV per atom on average, and a compound carries its elements' errors in proportion.", "The states at the Fermi level are averaged over about 0.1 eV.", "A label such as Ca1 counts that element's sites, in the structure's order.", "The formation energy is relative to fcc Ca, fcc Pd (ferromagnetic in r²SCAN, unlike the real metal; the moments lower that metal by about 10 meV per Pd atom) and grey Sn.", "Our list of phases has no other structure of this formula, so none was compared.", "r²SCAN puts grey tin, the reference for Sn, about 0.1 eV per atom too far below white tin, the metal (against the real difference in Mehl et al., arXiv:2010.07168). So a metal's formation energy can be about 0.1 eV too high for each Sn atom, as our fit to measured intermetallics also finds, with a wide scatter. That changes its energy above the hull only where elemental Sn is a competing phase."], "structure": {"origin_choice": 2, "cell": {"a": 4.521, "b": 13.339, "c": 9.73}, "sites": [["Ca", "2a", 0.25, 0.25, 0.2317], ["Ca", "4e", 0.25, 0.5564, 0.2534], ["Pd", "2b", 0.25, 0.75, 0.0783], ["Pd", "2b", 0.25, 0.75, 0.4452], ["Pd", "4e", 0.25, 0.1242, 0.9678], ["Pd", "4e", 0.25, 0.5807, 0.6328], ["Sn", "2a", 0.25, 0.25, 0.7516], ["Sn", "4e", 0.25, 0.1122, 0.5106], ["Sn", "4e", 0.25, 0.5802, 0.9072]], "relaxed_in": "r²SCAN", "before_relaxation": {"source": "a guess, made by putting other elements into another crystal's structure, and relaxing or resizing it with learned potentials", "space_group": "Pmmn", "origin_choice": 2, "cell": {"a": 4.515, "b": 13.363, "c": 9.761}, "sites": [["Ca", "2a", 0.25, 0.25, 0.2339], ["Ca", "4e", 0.25, 0.5598, 0.2512], ["Pd", "2b", 0.25, 0.75, 0.0622], ["Pd", "2b", 0.25, 0.75, 0.4437], ["Pd", "4e", 0.25, 0.1246, 0.9732], ["Pd", "4e", 0.25, 0.5778, 0.6266], ["Sn", "2a", 0.25, 0.25, 0.7591], ["Sn", "4e", 0.25, 0.1147, 0.5142], ["Sn", "4e", 0.25, 0.5766, 0.9022]]}}, "values": {"formation_energy_eV_per_atom": -0.725, "energy_above_hull_meV_per_atom": 9, "cohesive_energy_eV_per_atom": 4.09, "band_gap_eV": 0.0, "states_at_fermi_level_per_eV_per_atom": 0.43, "unenhanced_sommerfeld_coefficient_mJ_per_K2_per_mol_of_atoms": 1.02, "density_g_per_cm3": 7.65, "volume_Å3_per_atom": 20.96, "magnetic_order": "none", "formation_energy_with_spin_orbit_eV_per_atom": -0.721, "band_gap_with_spin_orbit_eV": 0.0, "states_at_fermi_level_with_spin_orbit_per_eV_per_atom": 0.44, "dimensions_of_bonding": 3, "is_polar": false, "nearest_neighbours_Å": {"Pd–Sn": 2.63, "Pd–Pd": 2.85, "Ca–Pd": 3.07}, "neighbours": {"Ca1": "6 Pd (2 at 3.07 and 4 at 3.46 Å) and 6 Sn (2 at 3.28 and 4 at 3.47 Å)", "Ca2": "8 Pd (6 at 3.09 to 3.25 and 2 at 3.68 to 3.71 Å) and 8 Sn at 3.30 to 3.43 Å", "Pd1": "4 Sn (2 at 2.80 and 2 at 2.81 Å), 4 Pd at 2.85 Å and 2 Ca at 3.09 Å", "Pd2": "2 Pd at 2.90 Å, 6 Sn (4 at 2.94 and 2 at 2.96 Å) and 2 Ca at 3.19 Å", "Pd3": "4 Sn (2 at 2.63, 1 at 2.69 and 1 at 2.79 Å), 2 Pd at 2.85 Å and 4 Ca (1 at 3.07, 2 at 3.25 and 1 at 3.68 Å) [1 more Pd at 3.36 Å]", "Pd4": "4 Sn (1 at 2.67, 2 at 2.69 and 1 at 2.84 Å), 1 Pd at 2.90 Å and 4 Ca (2 at 3.11 and 2 at 3.46 Å)", "Sn1": "6 Pd (2 at 2.69, 2 at 2.80 and 2 at 2.96 Å), 2 Sn at 2.98 Å and 4 Ca at 3.43 Å", "Sn2": "5 Pd (2 at 2.69, 1 at 2.84 and 2 at 2.94 Å), 1 Sn at 2.98 Å and 4 Ca (1 at 3.28, 2 at 3.31 and 1 at 3.37 Å)", "Sn3": "5 Pd at 2.63 to 2.81 Å and 5 Ca (2 at 3.30, 1 at 3.38 and 2 at 3.47 Å)"}, "lowest_mixture_of_other_formulas": [{"formula": "CaPd3Sn2", "space_group": "Pnma", "share_of_atoms": 0.429, "formation_energy_eV_per_atom": -0.701, "structure_is_by_analogy": true}, {"formula": "CaPdSn", "space_group": "Pnma", "share_of_atoms": 0.429, "formation_energy_eV_per_atom": -0.843, "structure_is_from": "the Materials Project"}, {"formula": "PdSn", "space_group": "Pnma", "share_of_atoms": 0.143, "formation_energy_eV_per_atom": -0.503, "structure_is_from": "the Materials Project"}], "energy_above_that_mixture_meV_per_atom": 9}, "notes_on_the_results": {"notes": ["No lower state came from starting with parallel spins."]}, "run_times": {"relaxation_and_ground_state": ["The learned potential PET-MAD, first guess at the structure, which DFT may not use (28 atoms): 14 s on 4 vCPUs (AMD EPYC).", "r²SCAN single point (28 atoms, 16 k-points, spin-polarised): 39 s on 4 vCPUs (Intel Xeon).", "r²SCAN single point, 4 runs (28 atoms): from 22 s (60 k-points, spin-polarised, light settings) to 86 s (162 k-points) on 16 vCPUs (Intel Xeon), summing to 2.7 min.", "r²SCAN relaxation (28 atoms, 72 k-points, 6 steps): 47 s on 16 vCPUs (Intel Xeon).", "r²SCAN single point with band energies (28 atoms, 72 k-points, bands at 84 k-points): 74 s on 16 vCPUs (Intel Xeon).", "r²SCAN single point with density of states (28 atoms, 63 k-points, 504-point k-mesh for the density of states): 81 s on 16 vCPUs (Intel Xeon).", "r²SCAN+SOC single point with density of states (28 atoms, 63 k-points, 504-point k-mesh for the density of states): 8.0 min on 16 vCPUs (Intel Xeon).", "Together these used 3.8 vCPU-hours."]}}